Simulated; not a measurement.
{"formula": "YInV2O8", "space_group": "I-4m2", "property": "Raman spectrum", "method": {"name": "harmonic modes at Γ, from force constants, Born charges and Raman tensors by perturbation theory in r²SCAN, with Placzek's formula for a powder's areas at 532 nm and 300 K, off resonance", "program": "The DFT code, with our own scripts for the modes, their symmetries and their areas", "known_error": "In our tests on 40 insulators, half of 110 measured Raman lines were met within 1.4%, and nine in ten within 7%; the line of largest area was the one that is measured strongest in 8 of 10 crystals (whose spectra we took from memory), and no efficiency was set against a measured one."}, "notes": ["Strongest means of largest area. Widths aren't calculated, and a narrow line may stand taller.", "Only a few kinds of bond are examined in naming a mode's motion, so it may also stretch others.", "Stability away from Γ wasn't calculated.", "The remaining notes are on the crystal's structure and ground state.", "In our tests on thirteen oxides of pentavalent V, the gap in r²SCAN was from 13% narrower than the measured one to 30% wider, and more often wider."], "caution": "The crystal's structure or ground state is in some doubt; see the notes after the results.", "values": {"lines_allowed_by_symmetry": 22, "strongest_line_cm-1": 58, "strongest_line_percent_of_area": 40, "strongest_line_efficiency_1e-9_per_cm_per_sr": 630, "total_efficiency_1e-9_per_cm_per_sr": 1600, "lines": [{"frequency_cm-1": 58, "symmetry": "E", "area_percent_of_strongest": 100, "kinetic_energy_and_motion": "O 66%, In 15%; turns VO₄ groups"}, {"frequency_cm-1": 112, "symmetry": "B2", "area_percent_of_strongest": 4, "kinetic_energy_and_motion": "In 69%, Y 16%"}, {"frequency_cm-1": 135, "symmetry": "E", "area_percent_of_strongest": "<1", "kinetic_energy_and_motion": "O 50%, V 23%, In 19%"}, {"frequency_cm-1": 187, "symmetry": "E", "area_percent_of_strongest": "<1", "kinetic_energy_and_motion": "O 43%, In 30%, V 25%"}, {"frequency_cm-1": 199, "symmetry": "B2", "area_percent_of_strongest": "<1", "kinetic_energy_and_motion": "Y 45%, O 39%"}, {"frequency_cm-1": 238, "symmetry": "E", "area_percent_of_strongest": "<1", "kinetic_energy_and_motion": "O 68%, Y 30%; stretches Y–O"}, {"frequency_cm-1": 259, "symmetry": "B1", "area_percent_of_strongest": 18, "kinetic_energy_and_motion": "O 100%; bends VO₄ groups"}, {"frequency_cm-1": 269, "symmetry": "B2", "area_percent_of_strongest": "<1", "kinetic_energy_and_motion": "O 46%, V 39%, Y 15%; shifts VO₄ groups"}, {"frequency_cm-1": 273, "symmetry": "E", "area_percent_of_strongest": 2, "kinetic_energy_and_motion": "O 48%, V 24%, Y 21%"}, {"frequency_cm-1": 314, "symmetry": "E", "area_percent_of_strongest": "<1", "kinetic_energy_and_motion": "O 70%, V 25%"}, {"frequency_cm-1": 352, "symmetry": "B1", "area_percent_of_strongest": "<1", "kinetic_energy_and_motion": "O 100%; bends VO₄ groups"}, {"frequency_cm-1": 358, "symmetry": "A1", "area_percent_of_strongest": 38, "kinetic_energy_and_motion": "O 100%; bends VO₄ groups"}, {"frequency_cm-1": 390, "symmetry": "E", "area_percent_of_strongest": 1, "kinetic_energy_and_motion": "O 85%; bends VO₄ groups"}, {"frequency_cm-1": 425, "symmetry": "B2", "area_percent_of_strongest": "<1", "kinetic_energy_and_motion": "O 67%, V 30%; bends VO₄ groups"}, {"frequency_cm-1": 440, "symmetry": "A1", "area_percent_of_strongest": 5, "kinetic_energy_and_motion": "O 100%; bends VO₄ groups"}, {"frequency_cm-1": 479, "symmetry": "B2", "area_percent_of_strongest": 4, "kinetic_energy_and_motion": "O 82%, V 18%; bends VO₄ groups"}, {"frequency_cm-1": 768, "symmetry": "B2", "area_percent_of_strongest": 8, "kinetic_energy_and_motion": "O 60%, V 40%; stretches V–O antisymmetrically"}, {"frequency_cm-1": 780, "symmetry": "E", "area_percent_of_strongest": 2, "kinetic_energy_and_motion": "O 68%, V 32%; stretches V–O antisymmetrically"}, {"frequency_cm-1": 838, "symmetry": "B2", "area_percent_of_strongest": 4, "kinetic_energy_and_motion": "O 67%, V 32%; stretches V–O antisymmetrically"}, {"frequency_cm-1": 851, "symmetry": "E", "area_percent_of_strongest": 15, "kinetic_energy_and_motion": "O 72%, V 28%; stretches V–O antisymmetrically"}, {"frequency_cm-1": 876, "symmetry": "A1", "area_percent_of_strongest": 10, "kinetic_energy_and_motion": "O 100%; stretches V–O symmetrically"}, {"frequency_cm-1": 936, "symmetry": "A1", "area_percent_of_strongest": 38, "kinetic_energy_and_motion": "O 100%; stretches V–O symmetrically"}], "optical_modes_by_where_symmetry_allows_them": {"Raman": "4A1 + 2B1", "Raman and infrared": "7B2 + 9E", "neither Raman nor infrared": "2A2"}, "mean_electronic_permittivity": 4.25}, "structure": {"cell": {"a": 6.983, "c": 6.282}, "sites": [["Y", "2a", 0, 0, 0], ["In", "2c", 0, 0.5, 0.25], ["V", "2b", 0, 0, 0.5], ["V", "2d", 0, 0.5, 0.75], ["O", "8i", 0.1905, 0, 0.6718], ["O", "8i", 0.3134, 0, 0.0758]], "relaxed_in": "r²SCAN", "starting_structure": "a calculated one from the Alexandria database"}, "ground_state": {"method": "r²SCAN", "program": "dft", "energy_above_hull_meV_per_atom": 46, "magnetic_order": "none"}, "notes_on_the_results": {"notes": ["For the three strongest lines, the sites with at least 15% of the kinetic energy are: O2 (57%) and In (15%) in the E line at 58 cm⁻¹; O2 (66%) and O1 (34%) in the A1 line at 358 cm⁻¹; O2 (97%) in the A1 line at 936 cm⁻¹. An element's sites are numbered in the structure's order.", "Polar modes are given at their transverse frequencies, with only the Raman area that is scattered within about 15 cm⁻¹ of those. Their longitudinal and oblique waves scatter at other frequencies, up to 967 cm⁻¹, and are left out of the lines, the total and the shares.", "The remaining notes are on the crystal's structure and ground state.", "In a separate calculation of its elastic constants at 0 K, a strain lowered the structure's energy, so it came out mechanically unstable. These values are for it undistorted."]}, "run_times": {"this_property": ["r²SCAN DFPT Γ-point phonons, permittivity and Born charges with their ground state (12 atoms, 4×4×4 k-mesh, further k-points of its own for the field's response): 32 s on 16 vCPUs (Intel Xeon).", "r²SCAN DFPT Raman tensors and χ⁽²⁾ with their ground state (12 atoms, 3×3×3 k-mesh, 4×4×4 k-mesh for the density and further k-points of its own for the field's response): 47 s on 16 vCPUs (Intel Xeon).", "Together these used 21 vCPU-minutes."]}}